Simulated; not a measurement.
{"formula": "Ni3FeTe4", "space_group": "P-43m", "property": "orbital make-up of the electronic states", "method": {"name": "r²SCAN, with Löwdin's projections of the states", "program": "our DFT code", "known_error": "In our tests on 61 crystals, our DFT code and VASP agreed within 0.05 eV on a centre and 1 point on a share nine times in ten, but another choice of orbitals often changes a share by 10 to 60% of itself, and typically moves a centre by 0.1 eV, or by 0.3 for an early metal's d and 0.7 for a metal's p."}, "notes": ["Our DFT code projects the states on free atoms' orbitals, made orthogonal by Löwdin's method, and our own script averages over energy, so counts and shares are approximate.", "A shell's centre is the mean energy of the middle 80% of its filled states, over all its element's atoms, and its marks are the means around their 10% and 90% points. Its count includes its share of the bonds, so a formally empty shell has one too.", "Energies are from the Fermi level, and states are counted down to −12 eV, or −17 for Te 5s and Te 5p. A shell may have gaps between its marks, so its centre is a mean and needn't be a level. Weight in a distant band can pull a mark far out, and the centre too.", "Densities of states are of both spins, and are converged to about 5%, except beside narrow peaks and in dips. Those at the Fermi level are averaged over about 0.1 eV, so beside a steep edge they take in its tail.", "The rest of the states lies in shells that aren't named, such as most elements' outer s, or in no orbital, as between the atoms. Most metals' empty p shells aren't projected on, so their neighbours' counts and shares take in part of that weight.", "These states are calculated without spin–orbit coupling, which would split Te 5p.", "The remaining notes are on the crystal's structure and ground state.", "r²SCAN can give a metal moments that are too large, or that the real one lacks, and can choose the wrong order."], "caution": "The crystal's structure or ground state is in some doubt; see the notes after the results.", "structure": {"cell": {"a": 5.661}, "sites": [["Ni", "3c", 0, 0.5, 0.5], ["Fe", "1b", 0.5, 0.5, 0.5], ["Te", "4e", 0.2399, 0.2399, 0.2399]], "relaxed_in": "r²SCAN", "starting_structure": "a calculated one from the Alexandria database"}, "values": {"filled_shells": {"Ni 3d": {"electrons_per_atom": 8.9, "centre_eV": -1.87, "lower_mark_eV": -3.5, "upper_mark_eV": -0.7}, "Fe 3d": {"electrons_per_atom": 6.7, "centre_eV": -3.14, "lower_mark_eV": -4.9, "upper_mark_eV": -0.8}, "Te 5s": {"electrons_per_atom": 1.8, "centre_eV": -11.86, "lower_mark_eV": -12.6, "upper_mark_eV": -8.0}, "Te 5p": {"electrons_per_atom": 4.4, "centre_eV": -3.57, "lower_mark_eV": -5.4, "upper_mark_eV": -0.9}}, "states_at_the_fermi_level_per_eV_per_atom": 0.63, "mean_states_per_eV_per_atom_in_ranges_from_the_fermi_level": {"−1.5 to 0 eV": 1.13, "−0.3 to 0 eV": 0.74, "0 to 0.3 eV": 0.71, "0 to 1.5 eV": 0.7}, "shares_at_the_fermi_level_percent": {"Ni 3d": 44, "Te 5p": 38, "Fe 3d": 12, "Te 5s": 1, "the rest": 6}, "states_at_the_fermi_level_per_eV_per_atom_of_its_element": {"Ni 3d": 0.74, "Fe 3d": 0.58, "Te 5s": 0.01, "Te 5p": 0.47}}, "ground_state": {"method": "r²SCAN", "program": "our DFT code", "energy_above_hull_meV_per_atom": 66, "magnetic_order": "antiferromagnetic"}, "notes_on_the_results": {"notes": ["Within 1.5 eV of the Fermi level the density of states, per eV and atom and averaged over about 0.1 eV, is highest (1.65) at −1.00 eV. It stays above half of that from −2.03 to −0.68 eV, which reaches beyond those 1.5 eV. Within 1.5 eV of the Fermi level it is lowest (0.30) at +0.90 eV.", "The remaining notes are on the crystal's structure and ground state.", "In its magnetic order, a distortion strains the crystal by up to 1.7%, which is averaged out in the structure that is given."]}, "run_times": {"this_property": ["Our DFT code, r²SCAN single point with density of states (16 atoms, 150 k-points, 972-point k-mesh for the density of states, spin-polarised): 1.8 min on 16 vCPUs (AMD EPYC)."]}}